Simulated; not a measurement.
{"formula": "LaYIn2", "space_group": "P4/mmm", "property": "electric field gradients and quadrupole couplings", "method": {"name": "r²SCAN", "program": "dft", "known_error": "In our tests on 74 crystals, 83 quadrupole couplings of various elements lay typically 10% from the measured ones, and within 25% four times in five, though small ones can be far off."}, "notes": ["The gradients are for atoms at rest. Vzz is the tensor's principal value of largest size. A coupling is the size of eQVzz/h, for the isotope's tabulated quadrupole moment Q (Stone, IAEA, INDC(NDS)-0833, 2021).", "Spin–orbit coupling is left out, which can move the gradients at and beside In. In our tests it moved some heavy elements' by next to nothing, and Bi's in Bi₂Se₃ by over half."], "caution": "Some of these results are doubtful; see the notes after them.", "values": {"sites": {"La": {"Vzz_1e21_V_per_m2": -0.43, "asymmetry": 0.0, "isotope": "139La", "quadrupole_coupling_size_MHz": 2.16, "highest_NQR_line_MHz": 0.464}, "Y": {"Vzz_1e21_V_per_m2": 0.7, "asymmetry": 0.0}, "In": {"Vzz_1e21_V_per_m2": 0.91, "asymmetry": 0.47, "Vzz_axis": "at right angles to c", "isotope": "115In", "quadrupole_coupling_size_MHz": 17.0, "highest_NQR_line_MHz": 2.79}}}, "structure": {"cell": {"a": 5.454, "c": 3.887}, "sites": [["La", "1a", 0, 0, 0], ["Y", "1c", 0.5, 0.5, 0], ["In", "2e", 0, 0.5, 0.5]], "relaxed_in": "r²SCAN", "starting_structure": "a calculated one from the Alexandria database"}, "ground_state": {"method": "r²SCAN", "program": "dft", "energy_above_hull_meV_per_atom": 62, "magnetic_order": "none"}, "notes_on_the_results": {"notes": ["By Löwdin's projections, In's p orbital along the axis of Vzz holds 0.78 electrons, and the two across it 0.74 each on average. These counts move charge from anions to cations, so they compare only between sites with like neighbours, and to about 0.03 electron. In our tests an imbalance of under 0.2 electron followed the gradient poorly.", "At La and Y, a coarser mesh of k-points may change the gradient by up to a quarter, or by 0.04 × 10²¹ V/m² where it is small.", "The remaining notes are on the crystal's structure and ground state.", "Started from a learned potential's guess instead, DFT relaxes the crystal into another form, with space group P4/mmm and 28.70 Å³ per atom, which is 10 meV per atom lower.", "Another structure of this formula, one built by analogy with a form of LaHoIn₂, in space group Fm-3m, lies 34 meV per atom below the crystal."]}, "run_times": {"this_property": ["r²SCAN single point with electric field gradients (4 atoms, 8,550 k-points): 21 s on 16 vCPUs (Intel Xeon).", "r²SCAN single point with electric field gradients (4 atoms, 3,388 k-points): 39 s on 4 vCPUs (Intel Xeon).", "r²SCAN single point (4 atoms, 1,782 k-points): 32 s on 4 vCPUs (Intel Xeon).", "Together these used 10 vCPU-minutes."]}}